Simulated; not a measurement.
{"formula": "Sc", "space_group": "P6_3/mmc", "property": "relaxed structure and ground state", "method": {"name": "LDA", "program": "dft", "in_general": "The crystal is relaxed with density functional theory in a plane-wave PAW code, using LDA, the local density approximation, with spin. DFT starts from a learned potential's guess (PET-MAD or PET-OMat) where that lies near the starting structure, and from the starting structure too where the guess goes far. A few collinear magnetic orders are tried wherever a moment survives, and the relaxation keeps the starting symmetry unless such an order lowers it. All this is at 0 K, for perfectly ordered crystals, without zero-point energy, spin–orbit coupling, a Hubbard U or long-range dispersion forces."}, "structure": {"cell": {"a": 3.231, "c": 4.984}, "sites": [["Sc", "2c", "1/3", "2/3", 0.25]], "relaxed_in": "LDA", "starting_structure": "a measured one from the Crystallography Open Database", "before_relaxation": {"space_group": "P6_3/mmc", "cell": {"a": 3.309, "c": 5.268}, "sites": [["Sc", "2c", "1/3", "2/3", 0.25]]}}, "values": {"volume_Å3_per_atom": 22.52, "density_g_per_cm3": 3.31, "formation_energy_eV_per_atom": 0.0, "band_gap_eV": 0.0, "magnetic_order": "none"}, "measured": ["Measured at an unlisted temperature: a = 3.309 Å and c = 5.268 Å (Saw et al., Physical Review B, 1983; COD 9011704). The relaxed volume is 9.8% smaller."], "notes_on_the_results": {"notes": ["Relaxed Sc: space group P6_3/mmc, 2 atoms in the primitive cell, 22.52 Å³ per atom, 3.31 g/cm³", "Neighbours: Sc has 12 Sc (6 at 3.11 and 6 at 3.23 Å) [anticuboctahedron].", "Formation energy: 0.000 eV per atom, from hcp Sc (space group P6_3/mmc).", "Magnetism: no moments. No lower state came from starting with parallel or opposed spins.", "Band gap (LDA): none, so it is a metal. The density of states at the Fermi level, averaged over about 0.1 eV, is 1.83 per eV per atom."]}, "run_times": {"this_calculation": ["LDA single point, 7 runs: from 1 s (2 atoms, 245 k-points, spin-polarised) to 8 s (4 atoms, 882 k-points, spin-polarised, light settings) on 4 vCPUs, summing to 28 s.", "LDA relaxation, 2 runs (2 atoms): 5 s (2,250 k-points, 5 steps) and 16 s (5,733 k-points, 4 steps) on 4 vCPUs.", "LDA single point with band energies (2 atoms, 1,152 k-points, bands at 326 k-points): 2 s on 4 vCPUs (AMD EPYC).", "Together these used 3.4 vCPU-minutes."]}}